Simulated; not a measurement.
{"formula": "K2UF6", "space_group": "P-62m", "property": "relaxed structure and formation energy", "method": {"name": "r²SCAN+U (U = 1 eV on uranium)", "program": "dft", "known_error": "On oxides and halides of Ce and uranium in our tests, it missed measured formation enthalpies by 0.04 eV per atom on average."}, "notes": ["A learned potential took the relaxation's first steps, and DFT finished it. No distortion of lower symmetry was looked for, except any that an order of spins or orbitals brings, so the crystal may be unstable against one.", "The values with spin–orbit coupling rest on a further run, with no atom moved and the spins started along c. All the others leave it out.", "The hull is built from a list of measured and predicted phases of these elements, in the same method. Most of those were relaxed by a learned potential and then loosely by DFT, which in a few left the potential's cell as it was.", "The energies of the metals with a U, and of O₂, F₂ and Cl₂, each have a shift that is fitted to measured formation enthalpies.", "In our tests on fluorides of Cr and Co, the method favoured the metal's higher valence by about 0.2 eV per metal atom, which bears on the energy above the hull.", "A label such as F1 counts that element's sites, in the structure's order.", "The formation energy is relative to bcc K, uranium's fitted energy and F₂'s fitted energy.", "The moments on uranium are the spins alone, without the orbital moment, which opposes the spin and is usually as large or larger. The real moments on uranium, and their order, may be quite different, or they may vanish.", "Uranium has no stable isotope, so this crystal is radioactive.", "Its gap is called direct or indirect in the zone of the magnetic cell, which is twice as large as the crystal's primitive cell and folds its bands.", "The formation energy isn't corrected for spin–orbit coupling.", "In our tests on UO₂, CeO₂ and CeF₃, the gap in r²SCAN+U was about 1 to 3 eV too narrow (against the measured gaps in Chen and Kaltsoyannis, J. Phys. Chem. C 126, 11426, 2022; Lukens et al., Chemical Science, 2023; and Itoh et al., Journal of Luminescence, 2009).", "With spin–orbit coupling a gap in r²SCAN+U is usually too narrow, so it needn't be nearer the real one than the gap without.", "r²SCAN+U can choose the wrong magnetic order, or give one to a crystal that really has none."], "caution": "Some of these results are doubtful; see the notes after them.", "structure": {"cell": {"a": 6.548, "c": 3.713}, "sites": [["K", "2c", "1/3", "2/3", 0], ["U", "1b", 0, 0, 0.5], ["F", "3f", 0.2272, 0, 0], ["F", "3g", 0.6536, 0, 0.5]], "relaxed_in": "r²SCAN+U (U = 1 eV on uranium)", "before_relaxation": {"source": "a measured one from the Crystallography Open Database", "space_group": "P-62m", "cell": {"a": 6.553, "c": 3.749}, "sites": [["K", "2c", "1/3", "2/3", 0], ["U", "1b", 0, 0, 0.5], ["F", "3f", 0.233, 0, 0], ["F", "3g", 0.662, 0, 0.5]]}}, "values": {"formation_energy_eV_per_atom": -3.664, "energy_above_hull_meV_per_atom": 0, "band_gap_eV": 1.97, "gap_is_direct": true, "least_direct_gap_eV": 1.97, "density_g_per_cm3": 5.18, "volume_Å3_per_atom": 15.32, "magnetic_order": "antiferromagnetic", "kind_of_order_is_decided_in_this_method": true, "net_moment_μB_per_formula_unit": 0.0, "band_gap_with_spin_orbit_eV": 1.65, "dimensions_of_bonding": 3, "is_polar": false, "nearest_neighbours_Å": {"U–F": 2.27, "K–F": 2.6}, "neighbours": {"K": "9 F (3 at 2.60 and 6 at 2.83 Å)", "U": "9 F (3 at 2.27 and 6 at 2.38 Å)", "F1": "2 U at 2.38 Å and 2 K at 2.60 Å", "F2": "1 U at 2.27 Å and 4 K at 2.83 Å"}, "shortest_distances_of_other_pairs_Å": {"K–K": 3.71, "U–U": 3.71}, "lowest_mixture_of_other_formulas": [{"formula": "K7U6F31", "space_group": "R3", "share_of_atoms": 0.638, "formation_energy_eV_per_atom": -3.794, "structure_is_by_analogy": true}, {"formula": "K5UF9", "space_group": "Cmc2_1", "share_of_atoms": 0.362, "formation_energy_eV_per_atom": -3.379, "structure_is_by_analogy": true}], "energy_above_that_mixture_meV_per_atom": -20}, "measured": ["Measured at an unlisted temperature: a = 6.553 Å and c = 3.749 Å (Brunton, Acta Crystallographica B 25, 2163, 1969; COD 2106848). The relaxed volume is 1.1% smaller. In the measured cell, the relaxed fractional coordinates put every atom within 0.06 Å of its measured place.", "Measured: density 5.1 g/cm³ (β1, hexagonal, X-ray diffraction).", "Measured: density 5.123 g/cm³ (β1, single crystal, calculated from X-ray cell, X-ray diffraction).", "Measured: volume 15.49 Å³/atom (diffraction)."], "notes_on_the_results": {"notes": ["Through its 9 F, U shares faces with 2 U. That count leaves out K.", "Another structure of this formula, one from the Materials Project in space group Immm, lies 3 meV per atom below the crystal, which counts as a tie, and its volume is about 12% larger.", "The relaxed crystal is itself among the listed phases, one from the Materials Project, and the Materials Project or the COD lists a sample in its space group.", "Occupations of the f shells' natural orbitals, out of 1 for each spin, with U = 1 eV on uranium: U, majority 0.99 × 2, 0.06 × 2, 0.05 × 3 and minority 0.06 × 2, 0.05, 0.04 × 2, 0.03 × 2. These 5f orbitals are found without spin–orbit coupling, which would mix them, so the real states are combinations of them.", "The electrons with a U may settle in several states, and this is the lowest that a search found in this cell."]}, "run_times": {"relaxation_and_ground_state": ["r²SCAN+U single point, 13 runs: from 8 s (9 atoms, 96 k-points, light settings) to 49 s (36 atoms, 32 k-points, spin-polarised, light settings) on 4 vCPUs (AMD EPYC), summing to 5.2 min.", "r²SCAN+U single point (36 atoms, 32 k-points, spin-polarised, light settings): 28 s on 16 vCPUs (AMD EPYC).", "r²SCAN+U search for the lowest filling of the orbitals, 2 runs (spin-polarised, light settings): 8 s (9 atoms, 36 k-points) and 9 s (18 atoms, 18 k-points) on 4 vCPUs (AMD EPYC).", "r²SCAN+U relaxation (9 atoms, 96 k-points, spin-polarised, 6 steps): 53 s on 4 vCPUs (AMD EPYC).", "r²SCAN+U single point with band energies, 2 runs (18 atoms, 180 k-points, spin-polarised): 21 s (bands at 34 k-points) and 28 s (bands at 53 k-points) on 16 vCPUs (AMD EPYC).", "r²SCAN+U single point with band energies (18 atoms, 3×3×3 k-mesh, bands at 12 k-points, spin-polarised): 27 s on 4 vCPUs (AMD EPYC).", "r²SCAN+U+SOC single point with band energies, 2 runs (18 atoms, 3×3×3 k-mesh): 53 s (bands at 12 k-points) and 2.4 min (with a search for the band edges over many further k-points) on 16 vCPUs (AMD EPYC).", "Together these used 99 vCPU-minutes."]}}